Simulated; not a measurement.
{"reaction": "GaH2(iBu) → GaH3 + Me2C=CH2", "what": "β-Hydride elimination from iBu in dihydrido(isobutyl)gallium, in the gas", "ligands": {"iBu": "isobutyl"}, "about": "Each species is calculated as one uncharged molecule in vacuum, in its lowest form found, whatever its form in a real solid, liquid or vapour. Molecules are chosen to fill series, and some have never been made.", "series": ["β-Hydride elimination from iBu in MH2(iBu), in the gas", "β-Hydride elimination from X in GaH2X, in the gas", "β-Hydride elimination from iBu in Ga(iBu)Z2, in the gas"], "method": {"program": "The DFT code, in Gaussian basis sets, with all electrons and scalar relativity (X2C).", "structures": "Shapes, conformers and spins were searched with the learned potential OrbMol-v2. The lowest few of each spin were then relaxed in PBE0-D3(BJ), which also gave the harmonic vibrations. That used x2c-TZVPPall on C and H, and the energies' basis on other atoms.", "energies": "Single points on those structures, each with a search for lower electronic states, in x2c-TZVPPall (quadruple zeta from K on) with added diffuse functions, and with no counterpoise correction. Open shells are unrestricted, and so is a singlet where that lowers it. Each species has the spin that is lowest in ωB97M-V, which is the main method. ωB97M(2) is a double hybrid.", "CCSD(T)": "On restricted Hartree–Fock orbitals, in x2c-TZVPPall, plus MP2's change on going to x2c-QZVPPall with added diffuse functions. Hf to Hg instead have cc-pwCVTZ-PP and cc-pwCVQZ-PP, with core potentials. The valence is correlated, with any shells just under it, and the rest is frozen. It isn't extrapolated to a complete basis.", "thermal_terms": "An ideal gas at 1 bar, of rigid rotors with PBE0-D3(BJ)'s unscaled harmonic vibrations. The entropy of modes under about 100 cm⁻¹ is damped by Grimme's formula. Only one conformer counts, so entropies and free energies of floppy molecules are rough. All the methods share these terms, and the spin–orbit shift.", "charges_and_bond_orders": "Intrinsic charges and spin populations come from the DFT code's own form of intrinsic atomic orbitals, and bond orders are Wiberg–Mayer indices in similar orbitals.", "spin_orbit_coupling": "Only degenerate radicals' first-order lowering is counted, from their PBE0 orbitals, or for a free atom from the DFT code's built-in PBE atom."}, "check_against_measurements": "This kind of step is unchecked, as the check had no such case. On 16 measured enthalpies of reductive elimination (of H2, CH4, SiH4 or a halogen, mostly from groups 13 and 14), ωB97M-V is off by a mean of 11 kJ/mol (3.7%), and passes the marks that were set beforehand.", "check_of_the_search": "Of 139 random reactions that were searched again, with 2.5 times the effort and other random starts, 0 of 263 species and 2 of 32 saddles came out over 4 kJ/mol lower. The largest fall in a barrier was 41 kJ/mol (13%). The reaction enthalpies moved by a mean of 0.1 kJ/mol (0.04%). That leaves out 1 whose repeat hadn't ended.", "products_less_reactants": {"enthalpy_at_298_K_kJ_per_mol": {"ωB97M-V": 93.3, "PBE0-D3(BJ)": 102.6, "r²SCAN-D4": 93.9, "ωB97M(2)": 96.0, "CCSD(T)": 95.7}, "agreement": "The 5 values agree on its sign. They span 9 kJ/mol, or 10% of ωB97M-V's.", "its_parts_kJ_per_mol": {"ωB97M-V electronic energy": 109.8, "spin–orbit shift": 0.0, "PBE0-D3(BJ) zero-point energy": -19.9, "heating to 298 K": 3.3}, "PBE0-D3(BJ)_entropy_at_298_K_J_per_mol_K": 144, "ωB97M-V_Gibbs_energy_at_1_bar_kJ_per_mol": {"298 K": 50, "500 K": 20, "700 K": -9}, "D3(BJ)_dispersion's_part_of_PBE0's_value_kJ_per_mol": 9.9}, "barrier": {"path": "One step, in the reactant's spin, in which a hydrogen moves from the ligand's β carbon to the centre, through a four-membered ring. No other mechanism was searched, and one may be faster.", "no_result": "In 48 tries the learned potential OrbMol-v2 found no saddle point that joins these reactants and products. That doesn't show that there is none."}, "species": [{"species": "GaH2(iBu)", "name": "dihydrido(isobutyl)gallium", "formula": "C4H11Ga", "spin": "singlet", "starts_relaxed": {"by the learned potential": 32, "by DFT, until clearly higher": 3}, "in_PBE0-D3(BJ)": {"bonds_to_the_centre": [{"ligand": "H", "count": 2, "distances_Å": {"Ga–H": 1.56}, "bond_order": 0.93, "relaxed_force_constant_N_per_m": 220, "ligand's_intrinsic_charge_e": -0.17}, {"ligand": "iBu", "count": 1, "distances_Å": {"Ga–C": 1.965}, "bond_order": 0.91, "relaxed_force_constant_N_per_m": 223, "ligand's_intrinsic_charge_e": -0.25}], "angles_degrees": {"C–Ga–H": [118, 123], "H–Ga–H": [118]}, "centre's_charge_e": {"intrinsic": 0.57, "Bader": 1.21}, "dipole_moment_D": 0.98, "highest_filled_level_eV": -7.46, "orbital_gap_eV": 6.14, "zero_point_energy_kJ_per_mol": 352.4, "entropy_at_298_K_J_per_mol_K": 363, "strongest_harmonic_infrared_bands_[cm⁻¹,km/mol]": [[724, 73], [773, 182], [1951, 431], [3104, 67], [3115, 62]], "atoms_Å": "Ga 0.000 0.000 0.000; H -1.008 -1.111 0.429; H 0.070 0.391 -1.510; C -0.272 0.824 3.308; C 1.108 0.542 2.732; C 1.496 -0.914 2.940; C 1.185 0.935 1.259; H -0.549 1.873 3.181; H -1.032 0.213 2.811; H -0.313 0.593 4.375; H 1.828 1.158 3.285; H 2.496 -1.118 2.548; H 0.792 -1.579 2.430; H 1.491 -1.180 3.999; H 2.204 0.797 0.876; H 0.979 2.005 1.134"}}, {"species": "GaH3", "name": "gallium trihydride", "formula": "H3Ga", "spin": "singlet", "starts_relaxed": {"by the learned potential": 16, "by DFT, until clearly higher": 3}, "in_PBE0-D3(BJ)": {"bonds_to_the_centre": [{"ligand": "H", "count": 3, "distances_Å": {"Ga–H": 1.554}, "bond_order": 0.95, "relaxed_force_constant_N_per_m": 228, "ligand's_intrinsic_charge_e": -0.16}], "angles_degrees": {"H–Ga–H": [120]}, "centre's_charge_e": {"intrinsic": 0.47, "Bader": 1.18}, "dipole_moment_D": 0.0, "highest_filled_level_eV": -8.59, "orbital_gap_eV": 6.77, "zero_point_energy_kJ_per_mol": 49.2, "entropy_at_298_K_J_per_mol_K": 218, "strongest_harmonic_infrared_bands_[cm⁻¹,km/mol]": [[732, 157], [766, 275], [1989, 496]], "atoms_Å": "Ga 0.000 0.000 0.000; H 0.301 0.939 -1.200; H 1.107 -0.299 1.048; H -1.408 -0.639 0.152"}}, {"species": "Me2C=CH2", "name": "isobutene", "formula": "C4H8", "smiles": "C=C(C)C", "spin": "singlet"}], "run_times": ["search over shapes, conformers and spins, with the learned potential OrbMol-v2, 3 runs (4 to 16 atoms): 14 to 89 s each on 4 vCPUs (AMD EPYC, Intel Xeon).", "PBE0-D3(BJ) relaxations and vibrations, in the DFT code (16 atoms): 187 s on 8 vCPUs (AMD EPYC).", "single points in four functionals, with PBE0's charges and bond orders, in the DFT code (16 atoms): 75 s on 8 vCPUs (AMD EPYC).", "PBE0-D3(BJ) relaxations and vibrations, in the DFT code, 2 runs (4 to 12 atoms): 16 to 41 s each on 4 vCPUs (AMD EPYC).", "single points in four functionals, with PBE0's charges and bond orders, in the DFT code, 2 runs (4 to 12 atoms): 22 to 53 s each on 4 vCPUs (AMD EPYC).", "CCSD(T) in a triple-zeta basis, and MP2 in a quadruple-zeta one, in the DFT code (16 atoms): 130 s on 16 vCPUs (Intel Xeon).", "CCSD(T) in a triple-zeta basis, and MP2 in a quadruple-zeta one, in the DFT code (4 atoms): 6 s on 4 vCPUs (AMD EPYC).", "CCSD(T) in a triple-zeta basis, and MP2 in a quadruple-zeta one, in the DFT code (12 atoms): 16 s on 8 vCPUs (AMD EPYC).", "search for the saddle point, with the learned potential OrbMol-v2 (16 atoms): 568 s on 4 vCPUs (AMD EPYC)."]}